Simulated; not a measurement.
{"formula": "EuTiO3", "space_group": "Pm-3m", "property": "magnetic order and moments", "units": {"net spin moment": "μB per formula unit", "spin moment of Eu": "μB"}, "notes": ["An atom's calculated moment is the spin within a sphere whose radius is about 0.4 of its shortest bond. That isn't what is measured: in an ionic crystal it leaves out part of the ion's spin, a tenth in one test. So no difference from a measured moment is worked out.", "The measured volume is a single paper's, mostly at room temperature, and other papers' can differ from it by 1 or 2%.", "A ground state's magnetic order is among collinear orders.", "A ground state's net spin moment is of the spins alone.", "A ground state's spin moment of Eu is of the spin within an atomic sphere.", "A hybrid's magnetic order is among a few collinear orders from r²SCAN's search.", "The starting structure is a measured one from the Crystallography Open Database, with 5 atoms in the primitive cell.", "Each ground state has the lowest of a few collinear magnetic orders, which needn't be the real crystal's.", "A method without structure_from relaxed the crystal itself. Its time sums all of its runs on this crystal, with any search of magnetic orders. A method with structure_from starts from that ground state, whose runs its time leaves out, and so does one with relaxed_again_from, which then relaxes the crystal by its own method. Runs on elements and free atoms, which many crystals share, are mostly left out too. Machines differ, so like runs' times can differ severalfold. K-points are counted before symmetry."], "notes_on_several_methods": [{"methods": ["LDA", "AM05", "BLYP", "PBE", "PBEsol", "revPBE", "RPBE", "BEEF-vdW", "optB86b-vdW", "optB88-vdW", "PBE+D3", "rev-vdW-DF2", "revPBE+D3", "rVV10", "vdW-DF-cx", "vdW-DF2", "vdW-DF3-opt2", "LAK", "r²SCAN", "r²SCAN+D3", "r²SCAN+D4", "r²SCAN+rVV10"], "note": "The ground state's runs didn't search the filling of the open d or f shell, so a state of lower energy, perhaps with a gap, may have been missed."}], "calculated": {"the local density approximation": [{"method": "LDA", "program": "our DFT code", "qualified_as": {"net spin moment": "in its own antiferromagnetic order"}, "values": {"magnetic order": "antiferromagnetic", "net spin moment": 0.0, "spin moment of Eu": 6.58}, "vCPU_hours": 0.2, "longest_run": "Our DFT code, LDA single point with band energies (10 atoms, 9×9×9 k-mesh, bands at 72 k-points, spin-polarised): 20 s on 4 vCPUs (Intel Xeon)"}], "GGAs": [{"method": "AM05", "program": "VASP 6.6.1", "qualified_as": {"magnetic order": "undecided", "net spin moment": "in its own antiferromagnetic order"}, "values": {"magnetic order": "antiferromagnetic", "net spin moment": 0.0, "spin moment of Eu": 6.59}}, {"method": "BLYP", "program": "our DFT code", "qualified_as": {"net spin moment": "in its own antiferromagnetic order"}, "values": {"magnetic order": "antiferromagnetic", "net spin moment": 0.0, "spin moment of Eu": 6.64}, "vCPU_hours": 0.24, "longest_run": "Our DFT code, BLYP single point with band energies (10 atoms, 9×9×9 k-mesh, bands at 72 k-points, spin-polarised): 22 s on 4 vCPUs (Intel Xeon)"}, {"method": "PBE", "program": "VASP 6.6.1", "qualified_as": {"magnetic order": "undecided", "net spin moment": "in its own antiferromagnetic order"}, "values": {"magnetic order": "antiferromagnetic", "net spin moment": 0.0, "spin moment of Eu": 6.61}}, {"method": "PBE", "program": "our DFT code", "qualified_as": {"net spin moment": "in its own antiferromagnetic order"}, "values": {"magnetic order": "antiferromagnetic", "net spin moment": 0.0, "spin moment of Eu": 6.63}, "vCPU_hours": 0.23, "longest_run": "Our DFT code, PBE single point with band energies (10 atoms, 9×9×9 k-mesh, bands at 72 k-points, spin-polarised): 16 s on 4 vCPUs (Intel Xeon)"}, {"method": "PBEsol", "program": "our DFT code", "qualified_as": {"net spin moment": "in its own antiferromagnetic order"}, "values": {"magnetic order": "antiferromagnetic", "net spin moment": 0.0, "spin moment of Eu": 6.6}, "vCPU_hours": 0.21, "longest_run": "Our DFT code, PBEsol single point (20 atoms, 108 k-points, spin-polarised, light settings): 18 s on 4 vCPUs (Intel Xeon)"}, {"method": "PBEsol", "program": "VASP 6.6.1", "qualified_as": {"magnetic order": "undecided", "net spin moment": "in its own antiferromagnetic order"}, "values": {"magnetic order": "antiferromagnetic", "net spin moment": 0.0, "spin moment of Eu": 6.58}}, {"method": "revPBE", "program": "our DFT code", "qualified_as": {"net spin moment": "in its own antiferromagnetic order"}, "values": {"magnetic order": "antiferromagnetic", "net spin moment": 0.0, "spin moment of Eu": 6.65}, "vCPU_hours": 0.21, "longest_run": "Our DFT code, revPBE single point with band energies (10 atoms, 9×9×9 k-mesh, bands at 72 k-points, spin-polarised): 20 s on 4 vCPUs (Intel Xeon)"}, {"method": "RPBE", "program": "our DFT code", "qualified_as": {"magnetic order": "undecided", "net spin moment": "in its own antiferromagnetic order"}, "values": {"magnetic order": "antiferromagnetic", "net spin moment": 0.0, "spin moment of Eu": 6.66}, "vCPU_hours": 0.2, "longest_run": "Our DFT code, RPBE single point with band energies (10 atoms, 9×9×9 k-mesh, bands at 72 k-points, spin-polarised): 15 s on 4 vCPUs (Intel Xeon)"}], "GGAs with dispersion forces": [{"method": "BEEF-vdW", "program": "VASP 6.6.1", "qualified_as": {"magnetic order": "undecided"}, "values": {"magnetic order": "ferromagnetic", "net spin moment": 6.96, "spin moment of Eu": 6.7}}, {"method": "optB86b-vdW", "program": "VASP 6.6.1", "qualified_as": {"magnetic order": "undecided", "net spin moment": "in its own antiferromagnetic order"}, "values": {"magnetic order": "antiferromagnetic", "net spin moment": 0.0, "spin moment of Eu": 6.61}}, {"method": "optB88-vdW", "program": "VASP 6.6.1", "qualified_as": {"magnetic order": "undecided", "net spin moment": "in its own antiferromagnetic order"}, "values": {"magnetic order": "antiferromagnetic", "net spin moment": 0.0, "spin moment of Eu": 6.62}}, {"method": "PBE+D3", "program": "our DFT code", "qualified_as": {"net spin moment": "in its own antiferromagnetic order"}, "values": {"magnetic order": "antiferromagnetic", "net spin moment": 0.0, "spin moment of Eu": 6.62}, "vCPU_hours": 0.23, "longest_run": "Our DFT code, PBE+D3 single point with band energies (10 atoms, 9×9×9 k-mesh, bands at 72 k-points, spin-polarised): 20 s on 4 vCPUs (Intel Xeon)"}, {"method": "rev-vdW-DF2", "program": "VASP 6.6.1", "qualified_as": {"magnetic order": "undecided", "net spin moment": "in its own antiferromagnetic order"}, "values": {"magnetic order": "antiferromagnetic", "net spin moment": 0.0, "spin moment of Eu": 6.61}}, {"method": "revPBE+D3", "program": "our DFT code", "qualified_as": {"net spin moment": "in its own antiferromagnetic order"}, "values": {"magnetic order": "antiferromagnetic", "net spin moment": 0.0, "spin moment of Eu": 6.63}, "vCPU_hours": 0.18, "longest_run": "Our DFT code, revPBE+D3 single point with band energies (10 atoms, 9×9×9 k-mesh, bands at 72 k-points, spin-polarised): 17 s on 4 vCPUs (Intel Xeon)"}, {"method": "rVV10", "program": "VASP 6.6.1", "qualified_as": {"net spin moment": "in its own antiferromagnetic order"}, "values": {"magnetic order": "antiferromagnetic", "net spin moment": 0.0, "spin moment of Eu": 6.6}}, {"method": "vdW-DF-cx", "program": "VASP 6.6.1", "qualified_as": {"magnetic order": "undecided", "net spin moment": "in its own antiferromagnetic order"}, "values": {"magnetic order": "antiferromagnetic", "net spin moment": 0.0, "spin moment of Eu": 6.6}}, {"method": "vdW-DF2", "program": "VASP 6.6.1", "qualified_as": {"magnetic order": "undecided", "net spin moment": "in its own antiferromagnetic order"}, "values": {"magnetic order": "antiferromagnetic", "net spin moment": 0.0, "spin moment of Eu": 6.64}}, {"method": "vdW-DF3-opt2", "program": "VASP 6.6.1", "qualified_as": {"magnetic order": "undecided", "net spin moment": "in its own antiferromagnetic order"}, "values": {"magnetic order": "antiferromagnetic", "net spin moment": 0.0, "spin moment of Eu": 6.61}}], "meta-GGAs": [{"method": "LAK", "program": "VASP 6.6.1", "qualified_as": {"magnetic order": "undecided", "net spin moment": "in its own antiferromagnetic order"}, "values": {"magnetic order": "antiferromagnetic", "net spin moment": 0.0, "spin moment of Eu": 6.72}}, {"method": "r²SCAN", "program": "our DFT code", "qualified_as": {"magnetic order": "undecided", "net spin moment": "in its own antiferromagnetic order"}, "values": {"magnetic order": "antiferromagnetic", "net spin moment": 0.0, "spin moment of Eu": 6.68}, "vCPU_hours": 0.36, "longest_run": "Our DFT code, r²SCAN single point (20 atoms, 108 k-points, spin-polarised, light settings): 23 s on 4 vCPUs (Intel Xeon)"}, {"method": "r²SCAN", "program": "VASP 6.6.1", "qualified_as": {"magnetic order": "undecided", "net spin moment": "in its own antiferromagnetic order"}, "values": {"magnetic order": "antiferromagnetic", "net spin moment": 0.0, "spin moment of Eu": 6.66}}, {"method": "r²SCAN", "program": "ABINIT 10.8.3", "qualified_as": {"magnetic order": "undecided", "net spin moment": "in its own antiferromagnetic order"}, "values": {"magnetic order": "antiferromagnetic", "net spin moment": 0.0, "spin moment of Eu": 6.62}}, {"method": "r²SCAN+D3", "program": "our DFT code", "qualified_as": {"net spin moment": "in its own antiferromagnetic order"}, "values": {"magnetic order": "antiferromagnetic", "net spin moment": 0.0, "spin moment of Eu": 6.68}, "vCPU_hours": 0.34, "longest_run": "Our DFT code, r²SCAN+D3 single point (20 atoms, 108 k-points, spin-polarised, light settings): 25 s on 4 vCPUs (Intel Xeon)"}, {"method": "r²SCAN+D4", "program": "our DFT code", "qualified_as": {"net spin moment": "in its own antiferromagnetic order"}, "values": {"magnetic order": "antiferromagnetic", "net spin moment": 0.0, "spin moment of Eu": 6.68}, "vCPU_hours": 0.34, "longest_run": "Our DFT code, r²SCAN+D4 single point (20 atoms, 108 k-points, spin-polarised, light settings): 15 s on 4 vCPUs (Intel Xeon)"}, {"method": "r²SCAN+rVV10", "program": "our DFT code", "qualified_as": {"net spin moment": "in its own antiferromagnetic order"}, "values": {"magnetic order": "antiferromagnetic", "net spin moment": 0.0, "spin moment of Eu": 6.67}, "vCPU_hours": 0.44, "longest_run": "Our DFT code, r²SCAN+rVV10 single point with band energies (10 atoms, 9×9×9 k-mesh, bands at 232 k-points, spin-polarised): 18 s on 16 vCPUs (Intel Xeon)"}], "hybrid functionals": [{"method": "B3LYP", "program": "our DFT code", "qualified_as": {"net spin moment": "in its own antiferromagnetic order"}, "values": {"magnetic order": "antiferromagnetic", "net spin moment": 0.0, "spin moment of Eu": 6.79}, "vCPU_hours": 2.2, "longest_run": "Our DFT code, B3LYP relaxation (10 atoms, 128 k-points, spin-polarised, 5 steps): 71 s on 16 vCPUs (AMD EPYC)"}, {"method": "HSE06", "program": "our DFT code", "qualified_as": {"magnetic order": "undecided", "net spin moment": "in its own antiferromagnetic order"}, "values": {"magnetic order": "antiferromagnetic", "net spin moment": 0.0, "spin moment of Eu": 6.82}, "vCPU_hours": 2.0, "longest_run": "Our DFT code, HSE06 single point (10 atoms, 128 k-points, spin-polarised): 48 s on 16 vCPUs (Intel Xeon)"}, {"method": "HSE06+D3", "program": "our DFT code", "qualified_as": {"magnetic order": "undecided", "net spin moment": "in its own antiferromagnetic order"}, "values": {"magnetic order": "antiferromagnetic", "net spin moment": 0.0, "spin moment of Eu": 6.81}, "vCPU_hours": 2.1, "longest_run": "Our DFT code, HSE06+D3 relaxation (10 atoms, 128 k-points, spin-polarised, 5 steps): 1.7 min on 16 vCPUs (AMD EPYC)"}, {"method": "HSEsol", "program": "our DFT code", "qualified_as": {"net spin moment": "in its own antiferromagnetic order"}, "values": {"magnetic order": "antiferromagnetic", "net spin moment": 0.0, "spin moment of Eu": 6.8}, "vCPU_hours": 3.2, "longest_run": "Our DFT code, HSEsol relaxation (10 atoms, 128 k-points, spin-polarised, 4 steps): 1.8 min on 16 vCPUs (AMD EPYC)"}, {"method": "PBE0", "program": "our DFT code", "qualified_as": {"magnetic order": "undecided", "net spin moment": "in its own antiferromagnetic order"}, "values": {"magnetic order": "antiferromagnetic", "net spin moment": 0.0, "spin moment of Eu": 6.82}, "vCPU_hours": 2.2, "longest_run": "Our DFT code, PBE0 relaxation (10 atoms, 128 k-points, spin-polarised, 4 steps): 87 s on 16 vCPUs (AMD EPYC)"}, {"method": "r²SCAN0", "program": "our DFT code", "qualified_as": {"magnetic order": "undecided", "net spin moment": "in its own antiferromagnetic order"}, "values": {"magnetic order": "antiferromagnetic", "net spin moment": 0.0, "spin moment of Eu": 6.85}, "vCPU_hours": 1.8, "longest_run": "Our DFT code, r²SCAN0 relaxation (10 atoms, 128 k-points, spin-polarised, 5 steps): 79 s on 16 vCPUs (AMD EPYC)"}, {"method": "r²SCANh", "program": "our DFT code", "qualified_as": {"magnetic order": "undecided", "net spin moment": "in its own antiferromagnetic order"}, "values": {"magnetic order": "antiferromagnetic", "net spin moment": 0.0, "spin moment of Eu": 6.75}, "vCPU_hours": 3.0, "longest_run": "Our DFT code, r²SCANh single point (10 atoms, 128 k-points, spin-polarised): 2.1 min on 16 vCPUs (AMD EPYC)"}]}, "without_a_value": [{"methods": ["SCAN in VASP"], "why": "Our set-up doesn't run it."}, {"methods": ["revTPSS in VASP"], "why": "Our set-up doesn't run it."}, {"methods": ["MS2 in VASP"], "why": "Our set-up doesn't run it."}, {"methods": ["r²SCAN-L in VASP"], "why": "Our set-up doesn't run it."}, {"methods": ["OFR2 in VASP"], "why": "Our set-up doesn't run it."}, {"methods": ["linear response for U and V", "linear response for U and V in r²SCAN"], "why": "It ran, and gave no value of this that we count."}]}